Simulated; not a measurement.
{"formula": "AgIO3", "space_group": "Pbca", "property": "an insulator's quasiparticle gap, as photoemission measures it", "method": {"name": "a repeat of G₀W₀, starting from the crystal as relaxed in r²SCAN+rVV10", "program": "VASP 6.6.1", "settings": {"start": "r²SCAN"}, "as_run": ["G₀W₀ was repeated only on a coarser k-mesh and with the smaller bases, with no estimate of the repeat's own error. The corrections for finer meshes and for the largest basis are our DFT code's in both results, and are unchecked."], "by_quantity": ["band gap, least direct gap: G₀W₀ from r²SCAN"], "the_first_calculation_in_general": "One step of many-body perturbation theory corrects a starting functional's band edges for screened exchange and correlation. Excitons, phonons and spin–orbit coupling, which usually lower absorption edges, are left out. Started from r²SCAN it averaged 0.1 eV above 24 simple solids' measured gaps, and started from HSE06 0.3, scattering by 0.2. From r²SCAN, shallow filled d levels left gaps too narrow, by 1.4 eV in CuCl and 0.5 in ZnO, probably partly because our basis is incomplete. Our DFT code calculates the quasiparticle levels. Our own scripts extrapolate them in plane waves and k-points, interpolate the corrections onto the crystal's denser bands, and for heavy atoms may estimate spin–orbit coupling from its effect in r²SCAN."}, "caution": "Some of these results are doubtful; see the notes after them.", "structure": {"cell": {"a": 5.367, "b": 7.411, "c": 15.127}, "sites": [["Ag", "8c", 0.2399, 0.1543, 0.2109], ["I", "8c", 0.2243, 0.5969, 0.9189], ["O", "8c", 0.0133, 0.7099, 0.4137], ["O", "8c", 0.0164, 0.5778, 0.0878], ["O", "8c", 0.1719, 0.0968, 0.8037]], "relaxed_in": "r²SCAN+rVV10", "starting_structure": "a calculated one from the Materials Project"}, "values": {"band_gap_by_G₀W₀_from_r²SCAN_in_eV": 4.07, "least_direct_gap_by_G₀W₀_from_r²SCAN_in_eV": 4.12, "excess_of_the_least_direct_gap_over_the_band_gap_by_G₀W₀_from_r²SCAN_in_eV": 0.06}, "notes_on_the_results": {"notes": ["VASP repeated G₀W₀ from r²SCAN on the ground state's structure, with its own PAW files, on 2 k-points. A band edge lies off that mesh, so the two codes are taken to differ there as they do on it. VASP also repeated the runs that extrapolate the basis, up to a cutoff of 165 eV in the screening, on a coarse mesh. The corrections for finer meshes and higher cutoffs are our DFT code's.", "Band gap by G₀W₀: 4.07 eV with VASP's runs in place of those of our DFT code, against 4.03 from our DFT code alone. The least direct gap is 4.12 eV, against 4.09.", "G₀W₀ was repeated only on a coarser k-mesh and with the smaller bases, with no estimate of the repeat's own error. The corrections for finer meshes and for the largest basis are our DFT code's in both results, and are unchecked."]}, "run_times": {"this_calculation": ["VASP, G₀W₀@r²SCAN quasiparticle energies with their ground state, 3 runs (40 atoms, 2 k-points): from 27 min (1,740 bands, 105 eV screening cutoff) to 83 min (3,120 bands, 165 eV screening cutoff) on 60 vCPUs, summing to 2.5 h."]}}